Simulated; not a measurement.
{"formula": "W2Ga3Al4", "space_group": "C2/m", "property": "plasma frequency and Fermi velocity", "method": {"name": "r²SCAN", "program": "The DFT code and BoltzTraP2 26.3.1", "known_error": "In our tests on 28 metals, its plasma frequencies missed the measured ones by 13% in the median and were mostly too high, most of all in the magnets Fe and FeSn, at 1.7 and 2.6 times the measured."}, "notes": ["BoltzTraP2 interpolated the bands from 404 irreducible k-points. The sums over the Fermi surface are at 300 K, without spin–orbit coupling. The plasma frequency is Drude's, unscreened. All electrons are taken to have one mean free path λ, which isn't calculated. Correlations that make electrons heavier are left out."], "structure": {"cell": {"a": 9.186, "b": 3.639, "c": 8.677, "beta": 111.15}, "sites": [["W", "4i", 0.348, 0, 0.7908], ["Ga", "2a", 0, 0, 0], ["Ga", "4i", 0.3289, 0, 0.4532], ["Al", "4i", 0.0154, 0, 0.6721], ["Al", "4i", 0.3274, 0, 0.1116]], "relaxed_in": "r²SCAN", "starting_structure": "a calculated one from the Alexandria database"}, "values": {"plasma_frequency_eV": 3.11, "rms_fermi_velocity_1e5_m_per_s": 4.78, "resistivity_times_mean_free_path_1e-16_ohm_m2": 26.1, "lowest_plasma_frequency_eV": 2.9, "highest_plasma_frequency_eV": 3.32, "resistivity_times_mean_free_path_along_best_axis_1e-16_ohm_m2": 23.9, "resistivity_times_mean_free_path_along_worst_axis_1e-16_ohm_m2": 29.6}, "ground_state": {"method": "r²SCAN", "program": "dft", "energy_above_hull_meV_per_atom": 98, "magnetic_order": "none"}, "notes_on_the_results": {"notes": ["The plasma frequency is 3.32 eV along b, 3.09 at 8° from c and 2.90 at 8° from the normal to the bc plane, with a root mean square of 3.11. On their own k-mesh, these sums have 0.24 states per eV and atom at the Fermi level.", "The resistivity times λ is 23.9 × 10⁻¹⁶ Ω m² along b, 25.4 at 5° from c and 29.6 at 5° from the normal to the bc plane, with a harmonic mean of 26.1."]}, "run_times": {"this_property": ["r²SCAN single point with band energies, 3 runs (9 atoms, 384 k-points): from 5 s (bands at 184 k-points) to 13 s (bands at 404 k-points) on 16 vCPUs, summing to 27 s.", "BoltzTraP2, band interpolation and Boltzmann transport, 2 runs (9 atoms, 3 bands): 5 s (184 irreducible k-points) and 5 s (404 irreducible k-points) on 4 vCPUs (AMD EPYC).", "Together these used 7.9 vCPU-minutes."]}}